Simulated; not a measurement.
{"material": "amorphous Hf₆₃Si₂₀La₁₇ oxide", "family": "amorphous high-κ oxides", "design": {"base": "Hf", "second": "La", "second_percent": 17, "third": "Si", "third_percent": 20, "fourth": null, "fourth_percent": 0, "nitrogen": 0}, "nominal_atomic_percent": {"Hf": 21.61, "La": 5.83, "O": 65.69, "Si": 6.86}, "method": "One cell of this glass, which learned potentials quenched from the melt and DFT then relaxed. One cell's values scatter about the glass's. Springs kept the hot anions from pairing. So fast a quench leaves more disorder than a real glass has, and the composition may really crystallise or unmix. VASP then calculated the cells in r²SCAN+rVV10 at one k-point, without spin. A cell counts as relaxed if no force is over 0.15 eV/Å. A learned potential proposes how the ions follow a strain or a field, and directions in which it slides are pinned. That can leave one cell's modulus a fifth too high. The moduli are Voigt's averages, an upper bound. Neighbours are counted within 1.32 times the cation's usual distance to its three nearest anions, and their means are over the cations. The mean bond length averages each kind of bond's median. The formation energy is from the elements' crystals and molecules, whose runs had their own cutoff and k-meshes, with no correction. The electrons' responses are plain r²SCAN's. The spectrum is of independent electrons on a finer mesh, with the empty bands raised by HSE06's shift. Tauc's line is fitted where α is 30,000 to 200,000 per cm, and no gap is given where it ends well below the cells' lowest transitions. The index is at 633 nm, from ε∞ in a finite field, with that spectrum's dispersion.", "check_against_measurements": {"summary": "Against measurements on dense films and bulk glasses of oxides and oxynitrides, this method's mean error, and its root-mean-square error in a change, were: density 1% low and 5% (45 cases); Young's modulus 18% low and 21% (29 cases); index 1% high and 3% (34 cases); dielectric constant κ 3% low and 37% (76 cases); Tauc gap 13% low and 23% (31 cases, and 1 with no value). Over amorphous materials of all sorts, they were 1% high and 2% for 50 bond lengths, and 1% high and 13% for 53 coordination numbers. No formation energy or thermal conductivity was compared.", "properties": {"density": {"bar": "met", "least_change_taken_as_resolved": "12%"}, "Young's modulus": {"bar": "missed, with an error in a change of 21% (23% among films), against a bar of 11% and 64% for predicting no change", "least_change_taken_as_resolved": "26%"}, "refractive index": {"bar": "missed, with an error in a change of 4.1% among films, against a bar of 3.5% and 19% for predicting no change", "least_change_taken_as_resolved": "7%"}, "dielectric constant κ": {"bar": "missed, with an error in a change of 37% (45% among films), against a bar of 15% and 90% for predicting no change", "least_change_taken_as_resolved": "57%"}, "Tauc gap": {"bar": "missed, with an error in a change of 23%, against a bar of 9% and 39% for predicting no change", "least_change_taken_as_resolved": "26%"}, "mean bond length": {"bar": "missed, with an error in a change of 2.7% among films, against a bar of 2% and 22% for predicting no change", "least_change_taken_as_resolved": "4%"}, "mean coordination number": {"bar": "missed, with an error in a change of 13% (15% among films), against a bar of 10% and 69% for predicting no change", "least_change_taken_as_resolved": "17%"}}}, "atoms_in_the_cell": {"Hf": 22, "La": 6, "O": 67, "Si": 7}, "density_g_per_cm3": 7.691, "youngs_modulus_gpa": 145.121, "mean_coordination": 6.371, "mean_bond_length_angstrom": 2.14, "formation_energy_ev_per_atom": -3.594, "static_dielectric_constant": 15.793, "refractive_index": 1.99, "tauc_gap_ev": 5.636, "bulk_modulus_gpa": 131.146, "shear_modulus_gpa": 55.155, "electronic_dielectric_constant": 3.86, "hse06_gap_between_levels_at_gamma_ev": 5.128, "failures": [], "structure_from_the_learned_potential": {"cubic_cell_side_angstrom": 10.944, "positions_angstrom": {"Hf": [[10.575, 0.897, 5.733], [4.371, 4.185, 10.919], [0.504, 0.294, 2.773], [8.83, 6.8, 9.827], [2.083, 10.322, 8.48], [7.994, 8.114, 6.088], [2.277, 9.747, 5.499], [7.198, 9.532, 10.784], [1.073, 5.039, 10.451], [0.17, 8.221, 3.749], [7.834, 0.755, 7.586], [3.943, 0.014, 2.913], [5.63, 8.179, 3.17], [6.675, 3.789, 8.96], [0.224, 8.808, 0.445], [5.305, 9.88, 5.916], [9.913, 3.88, 8.357], [5.847, 4.881, 3.282], [9.099, 5.732, 4.744], [8.133, 7.101, 2.015], [1.843, 1.462, 0.313], [3.486, 6.508, 5.124]], "La": [[2.395, 3.542, 3.385], [4.877, 7.46, 8.644], [0.795, 6.784, 7.126], [2.259, 2.676, 7.739], [7.488, 1.013, 4.013], [9.587, 3.76, 1.779]], "O": [[10.395, 3.917, 10.37], [9.846, 10.772, 7.356], [3.677, 9.528, 7.17], [10.135, 4.924, 6.45], [9.806, 0.948, 3.767], [8.593, 5.773, 0.571], [4.492, 4.089, 2.001], [4.399, 2.427, 6.615], [8.561, 2.516, 8.562], [9.141, 8.405, 0.279], [8.329, 10.262, 9.137], [2.693, 9.085, 10.184], [7.54, 10.133, 5.972], [6.119, 6.504, 1.987], [1.331, 7.671, 1.808], [6.396, 1.727, 8.827], [7.032, 8.831, 1.684], [4.238, 4.423, 4.974], [2.073, 9.965, 3.365], [5.81, 0.536, 7.022], [4.499, 3.126, 8.997], [8.615, 1.634, 5.987], [3.583, 0.314, 0.501], [7.116, 7.733, 9.688], [7.757, 6.165, 6.062], [0.917, 2.314, 4.784], [0.32, 2.066, 1.561], [1.699, 7.638, 4.977], [5.393, 6.481, 4.376], [9.332, 8.12, 7.982], [7.594, 7.917, 4.016], [1.052, 4.685, 8.48], [6.144, 3.079, 0.137], [1.254, 8.949, 7.27], [6.198, 4.142, 7.078], [2.505, 1.419, 2.533], [4.082, 8.481, 4.72], [3.774, 0.164, 4.941], [1.584, 0.46, 6.705], [2.948, 6.029, 3.119], [5.824, 10.13, 3.847], [3.295, 6.503, 7.082], [9.972, 7.552, 5.375], [0.21, 10.047, 4.866], [7.882, 5.133, 3.187], [2.457, 3.403, 10.735], [5.431, 1.343, 2.267], [7.022, 0.494, 0.358], [8.365, 5.132, 8.766], [4.222, 9.15, 1.739], [7.77, 2.368, 2.028], [6.08, 8.206, 6.85], [10.397, 9.459, 2.322], [1.296, 1.145, 9.381], [2.942, 5.983, 0.33], [3.664, 0.77, 8.561], [1.031, 5.033, 1.665], [0.054, 9.629, 9.481], [6.299, 3.16, 4.601], [0.111, 6.84, 10.148], [10.217, 4.071, 4.169], [5.228, 9.403, 10.247], [9.921, 6.736, 2.99], [1.578, 4.674, 5.521], [10.907, 2.725, 6.904], [0.971, 10.628, 0.827], [5.52, 5.351, 9.779]], "Si": [[0.2, 3.768, 5.516], [4.938, 1.611, 8.07], [3.896, 9.696, 0.187], [2.144, 6.266, 1.763], [6.521, 1.809, 1.132], [5.329, 3.544, 5.855], [9.727, 9.636, 8.495]]}}, "structure_relaxed_by_dft": {"cubic_cell_side_angstrom": 10.919, "positions_angstrom": {"Hf": [[10.55, 0.913, 5.721], [4.371, 4.197, 10.886], [0.535, 0.317, 2.779], [8.826, 6.785, 9.8], [2.045, 10.319, 8.466], [7.977, 8.099, 6.077], [2.276, 9.704, 5.498], [7.166, 9.479, 10.749], [1.093, 5.054, 10.405], [0.178, 8.22, 3.727], [7.812, 0.752, 7.577], [3.951, 10.906, 2.906], [5.575, 8.111, 3.172], [6.675, 3.809, 8.929], [0.228, 8.824, 0.428], [5.281, 9.842, 5.914], [9.9, 3.857, 8.346], [5.813, 4.835, 3.278], [9.08, 5.727, 4.723], [8.098, 7.08, 2.015], [1.86, 1.483, 0.317], [3.447, 6.437, 5.132]], "La": [[2.324, 3.547, 3.285], [4.859, 7.433, 8.623], [0.767, 6.788, 7.119], [2.267, 2.671, 7.713], [7.479, 0.974, 3.985], [9.582, 3.784, 1.776]], "O": [[10.388, 3.931, 10.355], [9.807, 10.737, 7.307], [3.637, 9.504, 7.174], [10.127, 4.913, 6.423], [9.798, 0.956, 3.763], [8.559, 5.753, 0.566], [4.45, 4.051, 1.992], [4.425, 2.366, 6.624], [8.577, 2.479, 8.555], [9.111, 8.395, 0.269], [8.292, 10.227, 9.1], [2.602, 9.055, 10.219], [7.503, 10.117, 5.921], [6.074, 6.448, 1.984], [1.332, 7.691, 1.787], [6.41, 1.764, 8.805], [6.972, 8.778, 1.673], [4.219, 4.365, 4.949], [2.073, 9.918, 3.346], [5.782, 0.443, 7.12], [4.485, 3.12, 8.994], [8.587, 1.643, 5.972], [3.564, 0.288, 0.528], [7.108, 7.718, 9.628], [7.774, 6.149, 6.086], [0.953, 2.315, 4.786], [0.406, 2.158, 1.625], [1.683, 7.598, 4.971], [5.373, 6.424, 4.392], [9.323, 8.093, 7.962], [7.563, 7.863, 4.006], [1.067, 4.67, 8.451], [6.13, 3.079, 0.132], [1.211, 8.952, 7.251], [6.166, 4.151, 7.05], [2.524, 1.4, 2.533], [4.052, 8.427, 4.738], [3.766, 0.148, 4.936], [1.581, 0.478, 6.714], [2.989, 6.066, 3.084], [5.787, 10.07, 3.836], [3.265, 6.495, 7.099], [9.939, 7.563, 5.345], [0.234, 10.044, 4.846], [7.854, 5.108, 3.189], [2.461, 3.419, 10.719], [5.438, 1.322, 2.256], [6.964, 0.475, 0.301], [8.368, 5.119, 8.735], [4.175, 9.079, 1.751], [7.788, 2.33, 1.983], [6.061, 8.174, 6.825], [10.373, 9.456, 2.311], [1.279, 1.191, 9.36], [2.96, 6.019, 0.291], [3.649, 0.753, 8.616], [1.053, 5.069, 1.639], [0.041, 9.656, 9.458], [6.294, 3.106, 4.592], [0.117, 6.849, 10.071], [10.27, 4.102, 4.129], [5.177, 9.339, 10.239], [9.892, 6.731, 2.967], [1.619, 4.699, 5.511], [10.887, 2.729, 6.874], [0.911, 10.673, 0.815], [5.525, 5.356, 9.74]], "Si": [[0.237, 3.784, 5.505], [4.929, 1.586, 8.109], [3.849, 9.638, 0.208], [2.172, 6.303, 1.734], [6.514, 1.793, 1.105], [5.315, 3.498, 5.84], [9.699, 9.619, 8.461]]}}, "run_times": ["melt and quench on the learned potential PET-MAD-S 1.6 (with VASP's single points, to correct its pressure), 6 runs (102 atoms): 9,183 to 26,811 s each on 4 vCPUs (AMD EPYC).", "r²SCAN+rVV10 relaxation in VASP, 6 runs (102 atoms): 401 to 1,119 s each on 16 vCPUs (AMD EPYC, Intel Xeon).", "r²SCAN response to a field in VASP, 4 runs (102 atoms): 1,746 to 4,422 s each on 16 vCPUs (AMD EPYC, Intel Xeon).", "r²SCAN+rVV10 force constants in VASP, 4 runs (102 atoms): 699 to 1,296 s each on 16 vCPUs (AMD EPYC, Intel Xeon).", "r²SCAN+rVV10 elastic constants in VASP, 6 runs (102 atoms): 1,712 to 2,315 s each on 16 vCPUs (AMD EPYC, Intel Xeon).", "HSE06 levels in VASP, 4 runs (102 atoms): 267 to 445 s each on 16 vCPUs (AMD EPYC).", "r²SCAN optical spectrum in VASP, 4 runs (102 atoms): 586 to 1,234 s each on 16 vCPUs (AMD EPYC, Intel Xeon)."]}